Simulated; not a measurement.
{"formula": "Ba3Pb2ThO9", "space_group": "P-3m1", "property": "orbital make-up of the electronic states", "method": {"name": "r²SCAN, with Löwdin's projections of the states", "program": "our DFT code", "known_error": "In our tests on 61 crystals, our DFT code and VASP agreed within 0.05 eV on a centre and 1 point on a share nine times in ten, but another choice of orbitals often changes a share by 10 to 60% of itself, and typically moves a centre by 0.1 eV, or by 0.3 for an early metal's d and 0.7 for a metal's p."}, "notes": ["Our DFT code projects the states on free atoms' orbitals, made orthogonal by Löwdin's method, and our own script averages over energy, so counts and shares are approximate.", "A shell's centre is the mean energy of the middle 80% of its filled states, over all its element's atoms, and its marks are the means around their 10% and 90% points. Its count includes its share of the bonds, so a formally empty shell has one too.", "What a shell has below the lowest energy that is counted, as in the 2s bands of N, O and F, is left out, so its count can be short.", "Energies are from the valence-band top, and states are counted down to −12 eV, or −17 for Ba 5p and Pb 6s. A shell may have gaps between its marks, so its centre is a mean and needn't be a level. Weight in a distant band can pull a mark far out, and the centre too.", "The shares of the highest filled and the lowest empty state are means over any states that are degenerate with them. Those within 0.3 eV can differ, since a flatter band nearby can outweigh that state.", "In reality the 5f states of Th are much changed by spin–orbit coupling and by correlation, which are left out, so their figures are only a rough guide.", "The rest of the states lies in shells that aren't named, such as most elements' outer s, or in no orbital, as between the atoms. Most metals' empty p shells aren't projected on, so their neighbours' counts and shares take in part of that weight.", "The empty d shell of Ba is projected on for the shares, and not for the counts.", "The d shells of Ba and Th are wide enough to take in part of the neighbours' states, so their weight in the filled states can be too high.", "The f shell of Th is empty in the free atom, so its count is mixed in from other states, and its weight in the filled states depends much on the projection.", "These states are calculated without spin–orbit coupling, which would split Ba 5p, Pb 6p, Th 5f and Th 6d.", "The remaining notes are on the crystal's structure and ground state.", "The gap in r²SCAN is typically 20 to 30% too narrow, by our tests."], "structure": {"cell": {"a": 6.166, "c": 7.681}, "sites": [["Ba", "1a", 0, 0, 0], ["Ba", "2d", "1/3", "2/3", 0.3013], ["Pb", "2d", "1/3", "2/3", 0.8339], ["Th", "1b", 0, 0, 0.5], ["O", "3e", 0.5, 0, 0], ["O", "6i", 0.1678, 0.8322, 0.6791]], "relaxed_in": "r²SCAN", "starting_structure": "a calculated one from the Alexandria database"}, "values": {"filled_shells": {"Ba 5p": {"electrons_per_atom": 5.9, "centre_eV": -11.44, "lower_mark_eV": -11.6, "upper_mark_eV": -11.2}, "Pb 6s": {"electrons_per_atom": 0.9, "centre_eV": -6.89, "lower_mark_eV": -9.5, "upper_mark_eV": -4.9}, "Pb 6p": {"electrons_per_atom": 0.9, "centre_eV": -3.33, "lower_mark_eV": -5.3, "upper_mark_eV": -1.8}, "Th 6d": {"electrons_per_atom": 1.6, "centre_eV": -2.7, "lower_mark_eV": -5.8, "upper_mark_eV": -1.7}, "Th 5f": {"electrons_per_atom": 0.8, "centre_eV": -1.67, "lower_mark_eV": -3.3, "upper_mark_eV": -0.7}, "O 2p": {"electrons_per_atom": 5.0, "centre_eV": -1.76, "lower_mark_eV": -3.9, "upper_mark_eV": -0.7}}, "shares_within_0.3_eV_of_the_valence_band_top_percent": {"O 2p": 87, "Th 5f": 3, "the rest": 9}, "shares_within_0.3_eV_of_the_conduction_band_bottom_percent": {"Pb 6s": 34, "O 2p": 34, "Pb 6p": 6, "Th 5f": 1, "the rest": 24}, "shares_of_the_highest_filled_state_percent": {"O 2p": 87, "Th 5f": 3, "the rest": 10}, "shares_of_the_lowest_empty_state_percent": {"Pb 6s": 35, "O 2p": 31, "Pb 6p": 6, "the rest": 27}}, "ground_state": {"method": "r²SCAN", "program": "our DFT code", "energy_above_hull_meV_per_atom": 36, "magnetic_order": "none"}, "notes_on_the_results": {"notes": ["The highest energy at which Ba 5p holds most of the states is −11.15 eV, and the next band begins 2.90 eV above that."]}, "run_times": {"this_property": ["Our DFT code, r²SCAN single point with density of states, 2 runs (15 atoms, 100 k-points, 968-point k-mesh for the density of states): 24 to 37 s each on 16 vCPUs (Intel Xeon).", "Of these, the runs added for the analysis of the shells (methods run: r²SCAN) used 6.4 vCPU-minutes.", "Of these, the runs added for the analysis of the band edges (methods run: r²SCAN) used 9.9 vCPU-minutes.", "A calculation may also rest on runs that weren't added for it."]}}